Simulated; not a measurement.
{"formula": "Al2O3", "crystal": "Al2O3", "space_group": "R-3c", "property": "how much a point defect lowers the lattice thermal conductivity", "of": {"defect": "Gd on Al's site", "site": "12c (0, 0, 0.1482)", "charge": 0, "unpaired_electrons": 0, "guest's_distance_from_that_site_in_r²SCAN_Å": 0.41, "masses_amu": {"Gd": 157.2, "Al": 27.0}, "1e20_per_cm3_as_percent_of_the_atoms": 0.085}, "series": ["Defects on Al's site in Al2O3, at a charge of 0, as scatterers of heat", "Gd on Al's site in Al2O3, at each charge, as a scatterer of heat", "Gd on Al's site in different crystals, at a charge of 0, as a scatterer of heat"], "method": {"programs": "VASP 6.6.1 for the forces, phono3py 4.13 for three-phonon scattering and the Boltzmann equation, FourPhonon 1.3 for four-phonon scattering, and our own scripts for the sum over the three lowest branches, isotope scattering (by Tamura's formula), relaxations, force constants and T-matrix", "steps": ["The defect's spin and starting structure were taken from a separate search of ours in VASP, among several structures.", "It was relaxed in r²SCAN in supercells of 80 and 160 sites, and from r²SCAN's structure in HSE06 and in PBEsol in 80, each at that method's own lattice constants. Its distances and stretching constants are given for the large supercell in r²SCAN, and for the small one in the other two.", "In each of those, force constants were calculated for the guest and its first neighbours, and for any far-moved or spin-bearing atoms and their neighbours, by moves of ±0.02 Å, with symmetry used for equivalent atoms. In r²SCAN's small supercell that was done for the nearest 17 atoms, out to about the second neighbours, and every method takes the outer ones' part from there. In r²SCAN's large supercell it was also done for 6 atoms at the ends of the bonds beyond those that the strain weakens most, and every method takes their part from there. HSE06 and PBEsol take the change from the small supercell to the large one from r²SCAN. Further out, to about 8 Å, the change in the force constants comes from the defect's strain and the pure crystal's third-order constants.", "Each phonon's rate of scattering is the T-matrix's, which holds to all orders for one defect in an endless crystal (after Mingo and others, 2010). It's averaged over the defect's orientations, multiplied by the concentration, and added to the phonon's other rates. A rate that is given for a frequency is a weighted mean over the phonons within about 12% of it, each scaled to it as the fourth power (or within about 20% and as the square, for the pure crystal's). So near a sharp resonance it can be far from the rate at that very frequency. Mass and bonds interfere, so their separate parts don't add up to the whole. A resonance here is a frequency at which one scattering channel's phase shift rises through an odd multiple of π/2, where that channel scatters as strongly as it can. It may be sharp or very broad, and is counted only if the shift goes on by at least 0.1π before it falls back. The shifts are found with the crystal's spectrum smoothed over about 0.2% of its highest frequency, so a resonance that needs a sharper feature of that spectrum, such as a flat band's edge, isn't counted. In 200 tests on coarser grids of frequencies and wavevectors, 96% gave the same result within 3%. In the others the lowest resonance moved by up to 60%, or was found on only one grid.", "The pure crystal was relaxed in each method, at 0 K and with no thermal expansion. HSE06's was relaxed in r²SCAN with the hybrid's change in the forces and stress added, as found in a supercell of 80 atoms.", "Its harmonic force constants come from moving each atom by ±0.02 Å, in r²SCAN in a supercell of 160 atoms. HSE06's and PBEsol's are those, plus the method's own difference from r²SCAN in 80 atoms. Each supercell has one k-point, away from Γ, and a cutoff of 420 eV. The dipoles' long-range part has VASP's Born charges in PBEsol, and the electronic permittivity in r²SCAN from our DFT code. It's multiplied by 1.01 in HSE06 and 0.92 in PBEsol, as fitted to their distant force constants.", "Its third- and fourth-order constants were fitted to the forces in small, randomly shaken supercells, in r²SCAN and in PBEsol. HSE06 has no fit of its own. It takes r²SCAN's, with the third order multiplied by 0.99, the ratio of the two methods' cubic forces in one shaken supercell.", "The conductivity is the lattice's alone, with three-phonon, four-phonon and natural isotope scattering, and is a mean over directions unless one is named. Relaxation times were summed over a mesh of 2,535 wavevectors, except in the three lowest branches, which our own script summed over 6,000 distinct ones that crowd towards Γ. There the three- and four-phonon rates are interpolated, with the three-phonon ones near Γ calculated on meshes two and four times as fine. For longer waves than were calculated, both are taken to fall as the square of the frequency. What the full solution of the Boltzmann equation adds to the relaxation times' result was taken from a mesh of 441 wavevectors, and the tunnelling between branches was added."], "known_error": "This method missed our pass mark against measurements at 300 K. For 11 impurities that give few free carriers, r²SCAN's added thermal resistivity is typically off by a factor of 1.6, either way, where the mark was 1.5. The worst three are off by 2.5 to 3, and the conductivity itself typically by 22%. Of 21 pairs of their samples that differ clearly, 15 are in the right order. A twelfth impurity gave no result. No oxide is in that check. The change in the force constants is cut off beyond the nearest atoms, in every method alike. Against r²SCAN's own forces for a frozen sound wave, on ten dopants, that put the bonds' part of the scattering off by about 10% in the middle of the acoustic band, and by a typical factor of 1.5 (2.7 at worst) at the lowest frequencies tested, either way. Against published calculations of 12 defects, r²SCAN's added resistivity is within 40% for nine. For three shallow dopants it's about two to four times smaller than theirs, which we haven't explained."}, "results": {"r²SCAN": {"mean_conductivity_at_300_K_W_per_m_K": {"pure": 38.8, "1e17 per cm³": 38.8, "1e18 per cm³": 38.4, "1e19 per cm³": 35.6, "1e20 per cm³": 25.5, "1e21 per cm³": 11.2}, "defects_per_cm3_that_lower_it_by": {"a tenth": 1.3e+19, "half": 2.5e+20}, "with_1e20_defects_per_cm3": {"fall_at_300_K_percent": 34, "added_thermal_resistivity_at_300_K_m_K_per_kW": 13, "conductivity_at_300_K_with_part_of_the_scattering_W_per_m_K": {"the change of mass alone": 28.4, "the change of the bonds alone": 30.6}, "other_conductivities_W_per_m_K": {"across c, at 300 K": {"pure": 38.9, "with_defects": 25.8}, "along c, at 300 K": {"pure": 38.7, "with_defects": 24.9}, "at 200 K": {"pure": 76.0, "with_defects": 38.9}, "at 400 K": {"pure": 26.5, "with_defects": 19.5}, "at 600 K": {"pure": 16.7, "with_defects": 13.7}, "with boundaries that limit free paths to 20 nm, at 300 K": {"pure": 13.3, "with_defects": 10.6}, "with boundaries that limit free paths to 100 nm, at 300 K": {"pure": 22.5, "with_defects": 15.6}, "with boundaries that limit free paths to 1000 nm, at 300 K": {"pure": 32.2, "with_defects": 20.4}}, "below_which_half_of_the_heat_is_carried_by_relaxation_times_at_300_K": {"frequency_THz": {"pure": 5.1}, "free_path_nm": {"pure": 53}}, "mean_scattering_rates_of_phonons_at_300_K_per_ns": {"2 THz": {"by_the_defects": 5.3, "by_their_mass_alone": 2.6, "by_their_bonds_alone": 0.64, "in_the_pure_crystal": 33}, "3 THz": {"by_the_defects": 310, "by_their_mass_alone": 31, "by_their_bonds_alone": 3.9, "in_the_pure_crystal": 75}, "4 THz": {"by_the_defects": 410, "by_their_mass_alone": 400, "by_their_bonds_alone": 17, "in_the_pure_crystal": 130}, "6 THz": {"by_the_defects": 100, "by_their_mass_alone": 100, "by_their_bonds_alone": 150, "in_the_pure_crystal": 260}, "8 THz": {"by_the_defects": 130, "by_their_mass_alone": 73, "by_their_bonds_alone": 150, "in_the_pure_crystal": 360}, "12 THz": {"by_the_defects": 180, "by_their_mass_alone": 43, "by_their_bonds_alone": 170, "in_the_pure_crystal": 350}}}, "lowest_resonance": {"frequency_THz": 2.9}, "the_guest's_neighbours": [{"to": "3 O", "distance_Å": 2.08, "stretching_constant_eV_per_Å2": 16.3}, {"to": "3 O", "distance_Å": 2.34, "stretching_constant_eV_per_Å2": 3.2}], "Al's_neighbours_in_the_pure_crystal": [{"to": "3 O", "distance_Å": 1.85, "stretching_constant_eV_per_Å2": 6.7}, {"to": "3 O", "distance_Å": 1.97, "stretching_constant_eV_per_Å2": 1.5}], "principal_stiffnesses_against_moving_that_atom_alone_eV_per_Å2": {"Gd": [15.9, 35.2, 35.2], "Al in the pure crystal": [20.3, 23.0, 23.0]}}, "HSE06": {"mean_conductivity_at_300_K_W_per_m_K": {"pure": 36.7, "1e17 per cm³": 36.6, "1e18 per cm³": 36.3, "1e19 per cm³": 33.7, "1e20 per cm³": 24.4, "1e21 per cm³": 10.9}, "defects_per_cm3_that_lower_it_by": {"a tenth": 1.4e+19, "half": 2.6e+20}, "with_1e20_defects_per_cm3": {"fall_at_300_K_percent": 33, "added_thermal_resistivity_at_300_K_m_K_per_kW": 14, "conductivity_at_300_K_with_part_of_the_scattering_W_per_m_K": {"the change of mass alone": 27.1, "the change of the bonds alone": 29.1}, "other_conductivities_W_per_m_K": {"across c, at 300 K": {"pure": 36.7, "with_defects": 24.7}, "along c, at 300 K": {"pure": 36.6, "with_defects": 23.9}, "at 200 K": {"pure": 71.3, "with_defects": 37.3}, "at 400 K": {"pure": 25.2, "with_defects": 18.7}, "at 600 K": {"pure": 15.9, "with_defects": 13.1}, "with boundaries that limit free paths to 20 nm, at 300 K": {"pure": 12.9, "with_defects": 10.4}, "with boundaries that limit free paths to 100 nm, at 300 K": {"pure": 21.5, "with_defects": 15.2}, "with boundaries that limit free paths to 1000 nm, at 300 K": {"pure": 30.5, "with_defects": 19.7}}, "below_which_half_of_the_heat_is_carried_by_relaxation_times_at_300_K": {"frequency_THz": {"pure": 5.1}, "free_path_nm": {"pure": 51}}, "mean_scattering_rates_of_phonons_at_300_K_per_ns": {"2 THz": {"by_the_defects": 5.7, "by_their_mass_alone": 2.7, "by_their_bonds_alone": 0.7, "in_the_pure_crystal": 35}, "3 THz": {"by_the_defects": 320, "by_their_mass_alone": 34, "by_their_bonds_alone": 4.3, "in_the_pure_crystal": 80}, "4 THz": {"by_the_defects": 390, "by_their_mass_alone": 410, "by_their_bonds_alone": 20, "in_the_pure_crystal": 140}, "6 THz": {"by_the_defects": 100, "by_their_mass_alone": 97, "by_their_bonds_alone": 150, "in_the_pure_crystal": 280}, "8 THz": {"by_the_defects": 130, "by_their_mass_alone": 71, "by_their_bonds_alone": 140, "in_the_pure_crystal": 380}, "12 THz": {"by_the_defects": 180, "by_their_mass_alone": 42, "by_their_bonds_alone": 170, "in_the_pure_crystal": 380}}}, "lowest_resonance": {"frequency_THz": 2.9}, "the_guest's_neighbours": [{"to": "3 O", "distance_Å": 2.06, "stretching_constant_eV_per_Å2": 16.6}, {"to": "3 O", "distance_Å": 2.33, "stretching_constant_eV_per_Å2": 3.2}], "Al's_neighbours_in_the_pure_crystal": [{"to": "3 O", "distance_Å": 1.85, "stretching_constant_eV_per_Å2": 6.4}, {"to": "3 O", "distance_Å": 1.97, "stretching_constant_eV_per_Å2": 1.4}], "principal_stiffnesses_against_moving_that_atom_alone_eV_per_Å2": {"Gd": [16.2, 34.8, 34.8], "Al in the pure crystal": [19.9, 22.7, 22.7]}}, "PBEsol": {"mean_conductivity_at_300_K_W_per_m_K": {"pure": 35.9, "1e17 per cm³": 35.9, "1e18 per cm³": 35.5, "1e19 per cm³": 33.0, "1e20 per cm³": 23.9, "1e21 per cm³": 10.6}, "defects_per_cm3_that_lower_it_by": {"a tenth": 1.3e+19, "half": 2.6e+20}, "with_1e20_defects_per_cm3": {"fall_at_300_K_percent": 33, "added_thermal_resistivity_at_300_K_m_K_per_kW": 14, "conductivity_at_300_K_with_part_of_the_scattering_W_per_m_K": {"the change of mass alone": 26.4, "the change of the bonds alone": 28.4}, "other_conductivities_W_per_m_K": {"across c, at 300 K": {"pure": 36.1, "with_defects": 24.3}, "along c, at 300 K": {"pure": 35.5, "with_defects": 23.2}, "at 200 K": {"pure": 69.5, "with_defects": 36.4}, "at 400 K": {"pure": 24.7, "with_defects": 18.3}, "at 600 K": {"pure": 15.6, "with_defects": 12.8}, "with boundaries that limit free paths to 20 nm, at 300 K": {"pure": 12.7, "with_defects": 10.2}, "with boundaries that limit free paths to 100 nm, at 300 K": {"pure": 21.2, "with_defects": 14.9}, "with boundaries that limit free paths to 1000 nm, at 300 K": {"pure": 29.9, "with_defects": 19.3}}, "below_which_half_of_the_heat_is_carried_by_relaxation_times_at_300_K": {"frequency_THz": {"pure": 5.0}, "free_path_nm": {"pure": 49}}, "mean_scattering_rates_of_phonons_at_300_K_per_ns": {"2 THz": {"by_the_defects": 6.9, "by_their_mass_alone": 3.1, "by_their_bonds_alone": 0.73, "in_the_pure_crystal": 36}, "3 THz": {"by_the_defects": 280, "by_their_mass_alone": 41, "by_their_bonds_alone": 4.6, "in_the_pure_crystal": 81}, "4 THz": {"by_the_defects": 330, "by_their_mass_alone": 440, "by_their_bonds_alone": 22, "in_the_pure_crystal": 140}, "6 THz": {"by_the_defects": 100, "by_their_mass_alone": 88, "by_their_bonds_alone": 150, "in_the_pure_crystal": 280}, "8 THz": {"by_the_defects": 130, "by_their_mass_alone": 68, "by_their_bonds_alone": 140, "in_the_pure_crystal": 360}, "12 THz": {"by_the_defects": 170, "by_their_mass_alone": 39, "by_their_bonds_alone": 160, "in_the_pure_crystal": 380}}}, "lowest_resonance": {"frequency_THz": 2.8}, "the_guest's_neighbours": [{"to": "3 O", "distance_Å": 2.07, "stretching_constant_eV_per_Å2": 15.9}, {"to": "3 O", "distance_Å": 2.34, "stretching_constant_eV_per_Å2": 3.0}], "Al's_neighbours_in_the_pure_crystal": [{"to": "3 O", "distance_Å": 1.86, "stretching_constant_eV_per_Å2": 6.4}, {"to": "3 O", "distance_Å": 1.97, "stretching_constant_eV_per_Å2": 1.6}], "principal_stiffnesses_against_moving_that_atom_alone_eV_per_Å2": {"Gd": [15.1, 33.4, 33.4], "Al in the pure crystal": [19.0, 21.7, 21.7]}}}, "agreement": "At 300 K, 1e20 of these defects per cm³ lower the mean conductivity by 34% in r²SCAN, 33% in HSE06 and 33% in PBEsol. So the methods agree closely on the added resistivity, whose largest value is 1.04 times the smallest. Beside that of the Al that it replaces, the guest's mean stiffness is 30% higher in r²SCAN, 31% higher in HSE06 and 31% higher in PBEsol. In every method the changes of mass and of the bonds scatter about equally. The lowest resonance is at 2.9 THz in r²SCAN, 2.9 THz in HSE06 and 2.8 THz in PBEsol.", "structure": {"host": {"cell_in_Å": {"r²SCAN": {"a": 4.754, "c": 12.98}, "HSE06": {"a": 4.751, "c": 12.973}, "PBEsol": {"a": 4.773, "c": 13.008}}, "sites_in_r²SCAN": [["Al", "12c", 0.0, 0.0, 0.1482], ["O", "18e", 0.3063, 0.0, 0.25]], "starting_structure": "a measured one from the Crystallography Open Database"}, "the_guest's_place_in_r²SCAN_as_fractions_of_the_cell": [0.0, 0.0, 0.117], "nearby_atoms_in_r²SCAN_in_Å_from_the_guest_with_x_along_a_and_y_in_the_plane_of_a_and_b": [["Gd", 0.0, 0.0, 0.0], ["O", 1.1, 1.7, -0.46], ["O", -2.02, 0.11, -0.46], ["O", 0.92, -1.81, -0.46], ["O", 1.52, 0.05, 1.78], ["O", -0.8, 1.3, 1.78], ["O", -0.72, -1.34, 1.78], ["Al", -2.44, 1.39, 0.92], ["Al", 0.02, -2.81, 0.92], ["Al", 2.42, 1.42, 0.92], ["Al", 0.0, 0.0, 2.99], ["O", -0.89, -1.35, -2.51], ["O", -0.72, 1.45, -2.51], ["O", 1.61, -0.1, -2.51], ["O", -1.64, 2.62, -0.43], ["O", 3.09, 0.11, -0.43], ["O", -1.45, -2.73, -0.43], ["Al", -2.46, -1.42, -1.3], ["Al", 0.0, 2.84, -1.3], ["Al", 2.46, -1.42, -1.3]]}, "notes": {"on all the methods": ["These values are for this defect alone, spread at random, with no clusters or precipitates. The higher concentrations may be far more than the crystal can dissolve.", "The 4f electrons of Gd are held in the core, as many as Gd³⁺ has.", "Spin–orbit coupling is left out.", "In r²SCAN, the added resistivity at 1e20 per cm³ changes by 0.35% without the finest mesh of wavevectors, by relaxation times, and by under 0.1% if the second neighbours' own force constants come from the strain alone.", "One of the pure crystal's shear moduli can be found from its long waves in two ways, which elasticity requires to agree. As speeds of sound, they differ by 7% in r²SCAN, probably from errors in the supercell's most distant force constants. ", "The pure crystal's own force constants and scattering rates were calculated once beforehand, in 304 core-hours, which the runs below leave out."]}, "run_times": ["r²SCAN relaxation in VASP, 2 runs (80 to 160 atoms): 583 to 838 s each on 16 vCPUs (AMD EPYC).", "r²SCAN force constants in VASP, 5 runs (80 to 160 atoms): 1,808 to 2,814 s each on 16 vCPUs (AMD EPYC, Intel Xeon).", "the change in the force constants, and the supercell's stability, 5 runs: 1 to 3 s each on 4 vCPUs (AMD EPYC, Intel Xeon).", "the T-matrix, and the Boltzmann equation in phono3py, 3 runs: 292 to 346 s each on 16 vCPUs (AMD EPYC).", "the scattering's phase shifts, for any resonances, 3 runs: 70 to 120 s each on 16 vCPUs (AMD EPYC, Intel Xeon).", "HSE06 relaxation in VASP (80 atoms): 776 s on 16 vCPUs (Intel Xeon).", "HSE06 force constants in VASP, 2 runs (80 atoms): 2,004 to 4,140 s each on 16 vCPUs (AMD EPYC, Intel Xeon).", "PBEsol relaxation in VASP (80 atoms): 101 s on 16 vCPUs (Intel Xeon).", "PBEsol force constants in VASP (80 atoms): 670 s on 16 vCPUs (Intel Xeon)."]}